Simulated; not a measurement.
{"formula": "CsNaCuAs", "space_group": "P2_1/m", "property": "orbital make-up of the electronic states", "method": {"name": "r²SCAN+rVV10, with Löwdin's projections of the states", "program": "our DFT code", "known_error": "In our tests on 61 crystals, our DFT code and VASP agreed within 0.05 eV on a centre and 1 point on a share nine times in ten, but another choice of orbitals often changes a share by 10 to 60% of itself, and typically moves a centre by 0.1 eV, or by 0.3 for an early metal's d and 0.7 for a metal's p."}, "notes": ["Our DFT code projects the states on free atoms' orbitals, made orthogonal by Löwdin's method, and our own script averages over energy, so counts and shares are approximate.", "A shell's centre is the mean energy of the middle 80% of its filled states, over all its element's atoms, and its marks are the means around their 10% and 90% points. Its count includes its share of the bonds, so a formally empty shell has one too.", "Energies are from the valence-band top, and states are counted down to −12 eV, or −17 for Cs 5p, As 4s and As 4p. A shell may have gaps between its marks, so its centre is a mean and needn't be a level. Weight in a distant band can pull a mark far out, and the centre too.", "The shares of the highest filled and the lowest empty state are means over any states that are degenerate with them. Those within 0.3 eV can differ, since a flatter band nearby can outweigh that state.", "The empty d shell of Cs isn't projected on, so the other atoms' shares take in part of that weight.", "These states are calculated without spin–orbit coupling, which would split Cs 5p."], "caution": "Some of these results are doubtful; see the notes after them.", "structure": {"cell": {"a": 6.668, "b": 5.323, "c": 6.677, "beta": 100.07}, "sites": [["Cs", "2e", 0.4446, 0.25, 0.7891], ["Na", "2e", 0.908, 0.25, 0.5831], ["Cu", "2a", 0, 0, 0], ["As", "2e", 0.17, 0.25, 0.2609]], "relaxed_in": "r²SCAN+rVV10", "starting_structure": "a calculated one from the Open Quantum Materials Database"}, "values": {"filled_shells": {"Cs 5p": {"electrons_per_atom": 6.0, "centre_eV": -9.78, "lower_mark_eV": -10.4, "upper_mark_eV": -9.4}, "Cu 3d": {"electrons_per_atom": 9.8, "centre_eV": -2.25, "lower_mark_eV": -3.2, "upper_mark_eV": -1.3}, "As 4s": {"electrons_per_atom": 1.7, "centre_eV": -10.16, "lower_mark_eV": -10.8, "upper_mark_eV": -7.2}, "As 4p": {"electrons_per_atom": 4.6, "centre_eV": -1.83, "lower_mark_eV": -3.7, "upper_mark_eV": -0.5}}, "shares_within_0.3_eV_of_the_valence_band_top_percent": {"As 4p": 59, "Cu 3d": 29, "the rest": 12}, "shares_within_0.3_eV_of_the_conduction_band_bottom_percent": {"As 4p": 6, "Cu 3d": 1, "As 4s": 1, "the rest": 92}, "shares_of_the_highest_filled_state_percent": {"As 4p": 71, "Cu 3d": 19, "the rest": 9}, "shares_of_the_lowest_empty_state_percent": {"As 4p": 3, "As 4s": 1, "the rest": 96}}, "ground_state": {"method": "r²SCAN+rVV10", "program": "our DFT code", "energy_above_hull_meV_per_atom": 24, "magnetic_order": "none"}, "notes_on_the_results": {"notes": ["The highest energy at which Cs 5p holds most of the states is −9.29 eV, and the next band begins 5.15 eV above that.", "The rest of the states lies in shells that aren't named, such as most elements' outer s, or in no orbital, as between the atoms. At the conduction-band bottom it is so large that the named shells are a poor description. Most metals' empty p shells aren't projected on, so their neighbours' counts and shares take in part of that weight.", "The remaining notes are on the crystal's structure and ground state.", "At its size, the gap in r²SCAN+rVV10 is typically 20 to 40% too narrow, by our tests, and can be under half the real one."]}, "run_times": {"this_property": ["Our DFT code, r²SCAN+rVV10 single point with density of states (8 atoms, 150 k-points, 891-point k-mesh for the density of states): 34 s on 16 vCPUs (Intel Xeon)."]}}